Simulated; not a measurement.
{"formula": "Mg3CdTe4", "space_group": "P-43m", "property": "a dopant's or impurity's charge states, levels and formation energy", "of": {"defect": "interstitial Mo"}, "series": ["Guests between the atoms in Mg3CdTe4 (P-43m)", "Mo between the atoms in different crystals"], "results": {"r²SCAN+rVV10": {"method": {"name": "r²SCAN+rVV10 supercell at one k-point, searched from several starting structures in PBEsol, corrected for its size, and set against HSE06's band edges, with the energies of the states that are stable or nearly so from a larger supercell of 96 atoms", "program": "VASP 6.6.1 for the supercells and the alignment of the band edges, and our DFT code for the host's permittivities, gap in HSE06 and competing phases, with our own scripts for the search, the relaxations and the size correction", "known_error": "As it's run here, against 10 measured levels of interstitials (all in Si or Ge), this method was 0.08 eV off on average, or 7% of the gap (18% at worst), where guessing mid-gap is 27% off. Any that it didn't find in the gap (2) count as at its edge. That passed our mark. As it's run here, against 33 measured levels of 4d and 5d metals on a site (21 in Si or Ge), this method was 0.18 eV off on average, or 14% of the gap (35% at worst), and mostly too high, where guessing mid-gap is 26% off. Any that it didn't find in the gap (5) count as at its edge. That passed our mark. The tests of the method as it's run here weren't blind: the calculation, and our rules for which values count, were refined after results on those cases had been seen, though nothing was fitted to them. Formation energies were checked only for 8 interstitial 3d metals in Si, and were 0.43 eV (16%) from measured ones on average, and mostly too low.", "formation_energies": "They are VASP's, all lowered by 0.05 eV, which is our DFT code's difference from it on single points at a charge of +1, each with its own elements. That is because VASP's PAW files here are lighter."}, "values": {"host_band_gap_in_HSE06_eV": 2.75, "stable_charges": [3, 2, 1, 0], "transition_levels": [{"charges": "+3/+2", "above_valence_band_eV": 0.48, "below_conduction_band_eV": 2.27}, {"charges": "+2/+1", "above_valence_band_eV": 0.92, "below_conduction_band_eV": 1.83}, {"charges": "+1/0", "above_valence_band_eV": 2.15, "below_conduction_band_eV": 0.6}], "formation_energy_with_fermi_level_at_valence_band_top_eV": {"+4": 1.46, "+3": 0.76, "+2": 1.24, "+1": 2.16, "0": 4.31, "-1": 7.1, "-2": 10.16}, "formation_energy_with_fermi_level_in_mid_gap_eV": 3.54, "growth_for_these_energies": {"favours_the_defect": "most", "chemical_potentials_from_elements_at_0_K_eV": {"Mo": 0.0}, "in_equilibrium_with": ["elemental Mo"]}, "unpaired_electrons": {"+3": 3, "+2": 4, "+1": 5, "0": 4}, "capture_of_a_carrier": {"charge_before": 2, "captures": "electron", "zero_phonon_line_eV": 1.83, "relaxation_energy_eV": 0.69, "mean_phonon_energy_meV": null, "huang_rhys_factor": null, "classical_barrier_to_nonradiative_capture_eV": null, "emission_peak_if_radiative_eV": 1.13, "emission_width_at_300_K_eV": null}, "further_charges_may_be_stable": true}, "bader_charges": {"method": "Bader's partition of r²SCAN+rVV10's density in our DFT code, on VASP's structures and spins, in units of e. They are usually much smaller than formal charges.", "by_the_cell's_charge": {"+3": {"guest": 0.91, "nearest_neighbours": [{"element": "Mg", "count": 3, "mean_charge": 1.61, "in_the_perfect_crystal": 1.6}, {"element": "Cd", "count": 1, "mean_charge": 0.63, "in_the_perfect_crystal": 0.62}, {"element": "Te", "count": 6, "mean_charge": -1.2, "in_the_perfect_crystal": -1.36}]}, "+2": {"guest": 0.7, "nearest_neighbours": [{"element": "Mg", "count": 3, "mean_charge": 1.61, "in_the_perfect_crystal": 1.6}, {"element": "Cd", "count": 1, "mean_charge": 0.6, "in_the_perfect_crystal": 0.62}, {"element": "Te", "count": 6, "mean_charge": -1.26, "in_the_perfect_crystal": -1.36}]}, "+1": {"guest": 0.4, "nearest_neighbours": [{"element": "Mg", "count": 4, "mean_charge": 1.61, "in_the_perfect_crystal": 1.6}, {"element": "Cd", "count": 2, "mean_charge": 0.61, "in_the_perfect_crystal": 0.62}, {"element": "Te", "count": 4, "mean_charge": -1.3, "in_the_perfect_crystal": -1.36}]}, "0": {"guest": 0.37, "nearest_neighbours": [{"element": "Cd", "count": 1, "mean_charge": 0.34, "in_the_perfect_crystal": 0.62}, {"element": "Te", "count": 4, "mean_charge": -1.37, "in_the_perfect_crystal": -1.36}]}}}, "second_code": {"method": "Our DFT code repeated the stable states in r²SCAN+rVV10 as single points on VASP's structures and spins, with its own PAW files and its own energies of the elements. It then searched each for a lower electronic state, with the spin free and the atoms held. The structures, the band edges, any change in a larger supercell and any hydrogen-like estimate are taken from the first calculation, so those aren't checked.", "levels_above_valence_band": {"(+3/+2)": {"VASP_eV": 0.48, "dft_eV": 0.5, "difference_as_percent_of_the_gap": 0.5}, "(+2/+1)": {"VASP_eV": 0.92, "dft_eV": 0.94, "difference_as_percent_of_the_gap": 0.5}, "(+1/0)": {"VASP_eV": 2.15, "dft_eV": 2.16, "difference_as_percent_of_the_gap": 0.3}}, "formation_energy_from_the_elements_in_mid_gap": {"VASP_eV": 3.59, "dft_eV": 3.54, "difference_as_percent": -1.4}, "search_by_charge": {"+3": "It found no state more than 0.05 eV lower.", "+2": "It found no state more than 0.05 eV lower.", "+1": "It found no state more than 0.05 eV lower.", "0": "It found no state more than 0.05 eV lower."}}}, "HSE06": {"method": {"name": "HSE06 supercell at one k-point, with the atoms relaxed from where r²SCAN+rVV10 left them after a search in PBEsol, and corrected for its size, with r²SCAN+rVV10's changes of energy in a larger supercell of 96 atoms", "program": "Our DFT code, after the semilocal runs in VASP 6.6.1, with our own scripts for the search, the relaxations and the size correction", "known_error": "As it's run here, against 9 measured levels of interstitials (all in Si or Ge), this method was 0.13 eV off on average, or 12% of the gap (28% at worst), where guessing mid-gap is 26% off. Any that it didn't find in the gap (2) count as at its edge. That missed our pass mark, since it lacked over a fifth of the levels. It gave no value for 1 more. As it's run here, against 33 measured levels of 4d and 5d metals on a site (21 in Si or Ge), this method was 0.12 eV off on average, or 10% of the gap (32% at worst), and mostly too high, where guessing mid-gap is 26% off. Any that it didn't find in the gap (6) count as at its edge. That passed our mark. The tests of the method as it's run here weren't blind: the calculation, and our rules for which values count, were refined after results on those cases had been seen, though nothing was fitted to them."}, "values": {"host_band_gap_eV": 2.75, "stable_charges": [3, 2, 1, 0], "transition_levels": [{"charges": "+3/+2", "above_valence_band_eV": 0.35, "below_conduction_band_eV": 2.4}, {"charges": "+2/+1", "above_valence_band_eV": 0.89, "below_conduction_band_eV": 1.87}, {"charges": "+1/0", "above_valence_band_eV": 2.2, "below_conduction_band_eV": 0.55}], "capture_of_a_carrier": {"charge_before": 2, "captures": "electron", "zero_phonon_line_eV": 1.87, "relaxation_energy_eV": 0.77, "mean_phonon_energy_meV": null, "huang_rhys_factor": null, "classical_barrier_to_nonradiative_capture_eV": null, "emission_peak_if_radiative_eV": 1.1, "emission_width_at_300_K_eV": null}, "further_charges_may_be_stable": true}}, "DD-RSH-CAM": {"method": {"name": "DD-RSH-CAM supercell at one k-point, with the atoms relaxed from where r²SCAN+rVV10 left them after a search in PBEsol, and corrected for its size, with r²SCAN+rVV10's changes of energy in a larger supercell of 96 atoms", "program": "Our DFT code, after the semilocal runs in VASP 6.6.1, with our own scripts for the search, the relaxations and the size correction", "known_error": "As it's run here, against 9 measured levels of interstitials (all in Si or Ge), this method was 0.23 eV off on average, or 20% of the gap (54% at worst), and mostly too high, where guessing mid-gap is 26% off. Any that it didn't find in the gap (2) count as at its edge. That missed our pass mark, since it lacked over a fifth of the levels. It gave no value for 1 more. As it's run here, against 31 measured levels of 4d and 5d metals on a site (21 in Si or Ge), this method was 0.17 eV off on average, or 13% of the gap (32% at worst), and mostly too high, where guessing mid-gap is 25% off. Any that it didn't find in the gap (6) count as at its edge. That passed our mark. It gave no value for 2 more. The tests of the method as it's run here weren't blind: the calculation, and our rules for which values count, were refined after results on those cases had been seen, though nothing was fitted to them."}, "values": {"host_band_gap_eV": 3.36, "stable_charges": [3, 2, 1, 0, -1], "transition_levels": [{"charges": "+3/+2", "above_valence_band_eV": 0.48, "below_conduction_band_eV": 2.88}, {"charges": "+2/+1", "above_valence_band_eV": 1.15, "below_conduction_band_eV": 2.21}, {"charges": "+1/0", "above_valence_band_eV": 2.72, "below_conduction_band_eV": 0.64}, {"charges": "0/-1", "above_valence_band_eV": 3.0, "below_conduction_band_eV": 0.35}], "capture_of_a_carrier": {"charge_before": 2, "captures": "electron", "zero_phonon_line_eV": 2.21, "relaxation_energy_eV": 0.73, "mean_phonon_energy_meV": null, "huang_rhys_factor": null, "classical_barrier_to_nonradiative_capture_eV": null, "emission_peak_if_radiative_eV": 1.47, "emission_width_at_300_K_eV": null}, "further_charges_may_be_stable": true}}}, "agreement": "The functionals r²SCAN+rVV10, HSE06 and DD-RSH-CAM agree that this defect can turn positive (a donor level), but not on whether it can also turn negative (an acceptor level): in r²SCAN+rVV10 and HSE06 it is stable at a charge of +3, +2, +1 and 0; in DD-RSH-CAM at +3, +2, +1, 0 and −1. A level counts here however deep it is, and needn't dope the crystal. Further charges may be stable in each. Of the levels that can be compared, (+3/+2) differs most: r²SCAN+rVV10, HSE06 and DD-RSH-CAM put it 17%, 13% and 14% of the way up their gaps, and differ by 4% of the gap. These results aren't independent: the hybrids start from r²SCAN+rVV10's structures and spins, or from each other's, and try no other charge, and r²SCAN+rVV10 takes HSE06's band edges.", "formation_energy_from_the_elements_in_mid_gap": {"about": "The guest comes from its element at 0 K, and any atom that it replaces returns to its own, so no compound limits their chemical potentials. The Fermi level is in the middle of HSE06's gap, and each method has its own lowest charge there. The elements have r²SCAN's structures and magnetic orders in each method, but for weak moments and moves worth under 0.05 eV, and any change that r²SCAN found in a larger supercell is added in each. Unless it's noted otherwise, the r²SCAN and rev-vdW-DF2 values are VASP's, shifted by our DFT code's difference from it on single points in r²SCAN. The HSE06 value comes from the same code and supercells as its levels, with no dispersion forces. The rev-vdW-DF2 value comes from single points in VASP on r²SCAN's structures and spins, at each charge within 0.5 eV of the lowest in r²SCAN. HSE06's and rev-vdW-DF2's formation energies haven't been checked against measurements. HSE06's value rests on elemental Mo, and a hybrid is poorly suited to a metal with partly filled d bands.", "r²SCAN+rVV10": {"program": "VASP, shifted towards our DFT code", "charge": 1, "energy_eV": 3.54}, "HSE06": {"program": "our DFT code", "charge": 1, "energy_eV": 3.23, "by_charge_with_fermi_level_at_valence_band_top_eV": {"+3": 0.61, "+2": 0.96, "+1": 1.85, "0": 4.05}}, "rev-vdW-DF2": {"program": "VASP, shifted towards our DFT code", "charge": 1, "energy_eV": 4.16}, "agreement": {"on_the_sign": "they agree", "spread_eV": 0.93, "spread_as_percent_of_the_mean_size": 26}}, "explaining_quantities": {"about": "These are for the first supercell, and the charges that came out stable, except those whose energy is only an estimate. Each functional relaxes from the last one's structure, and stops once it's predicted to gain under 8 meV more (16 in r²SCAN, after its first step), so distances may be a few hundredths of an Å off its own minimum, or still the last one's. One k-point can split bonds that should be equal, by as much as 6% for a soft centre in a narrow gap, and so a splitting of that size doesn't show a real distortion. A guest's move off its site may be false too. Orbitals are Kohn–Sham ones at the supercell's one k-point, which misses the band edges, and count from that functional's own valence-band top with no correction for the cell's charge, so they aren't transition levels. The nearest atoms needn't all be bonded.", "host_band_edges_on_r²SCAN+rVV10's_structure_with_the_mean_potentials_aligned": {"r²SCAN+rVV10": {"valence_band_top_eV": 0.0, "conduction_band_bottom_eV": 2.4}, "HSE06": {"valence_band_top_eV": -0.29, "conduction_band_bottom_eV": 2.46}}, "host_static_permittivity_in_r²SCAN_principal_values": [7.9, 7.9, 7.9], "r²SCAN+rVV10": {"moments_and_shares": "within VASP's atomic spheres", "by_charge": {"+3": {"nearest_atoms_Å": {"Te": [2.99, 3.0, 3.01, 3.02, 3.02, 3.03], "Mg": [3.13, 3.18, 3.18], "Cd": [3.16]}, "largest_move_of_a_host_atom_Å": 0.38, "the_cell's_moment_μB": 3, "moment_on_the_guest_μB": 2.64, "highest_filled_orbital": {"eV": -0.33, "percent_on_the_guest": 6}, "lowest_empty_orbital": {"eV": 1.19, "percent_on_the_guest": 66}}, "+2": {"nearest_atoms_Å": {"Te": [2.99, 2.99, 3.0, 3.0, 3.28, 3.45], "Mg": [3.06, 3.09, 3.12], "Cd": [3.07]}, "largest_move_of_a_host_atom_Å": 0.35, "the_cell's_moment_μB": 4, "moment_on_the_guest_μB": 3.26, "highest_filled_orbital": {"eV": 0.67, "percent_on_the_guest": 66}, "lowest_empty_orbital": {"eV": 1.54, "percent_on_the_guest": 68}}, "+1": {"nearest_atoms_Å": {"Te": [2.87, 2.88, 2.91, 2.91], "Cd": [3.17, 3.38], "Mg": [3.28, 3.3, 3.31, 3.31]}, "largest_move_of_a_host_atom_Å": 0.18, "the_cell's_moment_μB": 5, "moment_on_the_guest_μB": 3.62, "highest_filled_orbital": {"eV": 0.71, "percent_on_the_guest": 70}, "lowest_empty_orbital": {"eV": 2.58, "percent_on_the_guest": 58}}, "0": {"nearest_atoms_Å": {"Cd": [2.71], "Te": [2.81, 2.82, 3.08, 3.12], "Mg": [3.31, 3.35]}, "largest_move_of_a_host_atom_Å": 0.47, "the_cell's_moment_μB": 4, "moment_on_the_guest_μB": 3.15, "highest_filled_orbital": {"eV": 1.71, "percent_on_the_guest": 46}, "lowest_empty_orbital": {"eV": 3.02, "percent_on_the_guest": 75}}}}, "HSE06": {"moments_and_shares": "Hirshfeld's and Voronoi's, in our DFT code", "by_charge": {"+3": {"nearest_atoms_Å": {"Te": [2.96, 2.96, 2.97, 2.98, 2.99, 2.99], "Mg": [3.14, 3.19, 3.19], "Cd": [3.17]}, "largest_move_of_a_host_atom_Å": 0.4, "the_cell's_moment_μB": 3, "moment_on_the_guest_μB": 2.68, "highest_filled_orbital": {"eV": -0.35, "percent_on_the_guest": 2}, "lowest_empty_orbital": {"eV": 1.76, "percent_on_the_guest": 45}}, "+2": {"nearest_atoms_Å": {"Te": [2.96, 2.96, 2.97, 2.97, 3.26, 3.42], "Mg": [3.07, 3.1, 3.13], "Cd": [3.09]}, "largest_move_of_a_host_atom_Å": 0.36, "the_cell's_moment_μB": 4, "moment_on_the_guest_μB": 3.33, "highest_filled_orbital": {"eV": 0.53, "percent_on_the_guest": 42}, "lowest_empty_orbital": {"eV": 2.18, "percent_on_the_guest": 47}}, "+1": {"nearest_atoms_Å": {"Te": [2.85, 2.86, 2.89, 2.89], "Cd": [3.2, 3.37], "Mg": [3.29, 3.3, 3.31, 3.32]}, "largest_move_of_a_host_atom_Å": 0.16, "the_cell's_moment_μB": 5, "moment_on_the_guest_μB": 3.77, "highest_filled_orbital": {"eV": 0.66, "percent_on_the_guest": 48}, "lowest_empty_orbital": {"eV": 3.17, "percent_on_the_guest": 29}}, "0": {"nearest_atoms_Å": {"Cd": [2.71], "Te": [2.79, 2.79, 3.09, 3.13], "Mg": [3.33, 3.36]}, "largest_move_of_a_host_atom_Å": 0.47, "the_cell's_moment_μB": 4, "moment_on_the_guest_μB": 3.34, "highest_filled_orbital": {"eV": 1.8, "percent_on_the_guest": 31}, "lowest_empty_orbital": {"eV": 3.59, "percent_on_the_guest": 23}}}}, "DD-RSH-CAM": {"moments_and_shares": "Hirshfeld's and Voronoi's, in our DFT code", "by_charge": {"+3": {"nearest_atoms_Å": {"Te": [2.95, 2.96, 2.96, 2.98, 2.99, 2.99], "Mg": [3.15, 3.19, 3.19], "Cd": [3.19]}, "largest_move_of_a_host_atom_Å": 0.41, "the_cell's_moment_μB": 3, "moment_on_the_guest_μB": 2.78, "highest_filled_orbital": {"eV": -0.37, "percent_on_the_guest": 1}, "lowest_empty_orbital": {"eV": 2.34, "percent_on_the_guest": 44}}, "+2": {"nearest_atoms_Å": {"Te": [2.96, 2.96, 2.98, 2.98, 3.26, 3.42], "Mg": [3.07, 3.1, 3.13], "Cd": [3.11]}, "largest_move_of_a_host_atom_Å": 0.37, "the_cell's_moment_μB": 4, "moment_on_the_guest_μB": 3.42, "highest_filled_orbital": {"eV": 0.3, "percent_on_the_guest": 33}, "lowest_empty_orbital": {"eV": 2.83, "percent_on_the_guest": 47}}, "+1": {"nearest_atoms_Å": {"Te": [2.86, 2.86, 2.89, 2.89], "Cd": [3.22, 3.38], "Mg": [3.3, 3.31, 3.32, 3.32]}, "largest_move_of_a_host_atom_Å": 0.16, "the_cell's_moment_μB": 5, "moment_on_the_guest_μB": 3.89, "highest_filled_orbital": {"eV": 0.49, "percent_on_the_guest": 43}, "lowest_empty_orbital": {"eV": 3.87, "percent_on_the_guest": 20}}, "0": {"nearest_atoms_Å": {"Cd": [2.73], "Te": [2.8, 2.8, 3.09, 3.13], "Mg": [3.34, 3.37]}, "largest_move_of_a_host_atom_Å": 0.47, "the_cell's_moment_μB": 4, "moment_on_the_guest_μB": 3.53, "highest_filled_orbital": {"eV": 2.06, "percent_on_the_guest": 27}, "lowest_empty_orbital": {"eV": 4.21, "percent_on_the_guest": 12}}, "-1": {"nearest_atoms_Å": {"Te": [2.86, 2.87, 2.87], "Cd": [2.91], "Mg": [3.53, 3.56]}, "largest_move_of_a_host_atom_Å": 2.12, "the_cell's_moment_μB": 5, "moment_on_the_guest_μB": 4.11, "highest_filled_orbital": {"eV": 2.04, "percent_on_the_guest": 11}, "lowest_empty_orbital": {"eV": 4.22, "percent_on_the_guest": 18}}}}}, "structure": {"host": {"relaxed_in": "r²SCAN+rVV10", "relaxed_by": "our DFT code", "cell": {"a": 6.458}, "sites": [["Mg", "3c", 0, 0.5, 0.5], ["Cd", "1a", 0, 0, 0], ["Te", "4e", 0.2529, 0.2529, 0.2529]], "starting_structure": "an ordered model of a disordered alloy, made by putting other elements into a structure from the Materials Project or the Crystallography Open Database and relaxing it with the learned potential PET-OMat"}, "defect_in_r²SCAN+rVV10": {"supercell_vectors_Å": [[6.458, -6.458, 6.458], [6.458, -6.458, -6.458], [6.458, 12.917, 0.0]], "the_16_nearest_atoms_from_the_guest_by_charge_Å": {"+3": [["Te", -0.01, 0.01, 2.99], ["Te", -3.0, 0.01, -0.01], ["Te", 0.06, 3.01, -0.01], ["Te", 3.02, 0.03, 0.01], ["Te", -0.03, 0.03, -3.02], ["Te", -0.09, -3.03, 0.01], ["Mg", -1.8, 1.84, -1.78], ["Cd", 1.81, -1.85, -1.82], ["Mg", -1.87, -1.8, 1.85], ["Mg", 1.83, 1.83, 1.85], ["Mg", 1.59, -4.82, 1.56], ["Mg", -1.59, 4.82, 1.56], ["Mg", 1.63, 1.64, -4.79], ["Mg", -1.65, -1.62, -4.79], ["Mg", 4.8, 1.62, -1.65], ["Te", -3.08, 3.07, 3.09]], "+2": [["Te", 0.09, 2.99, 0.0], ["Te", -0.07, -2.99, 0.02], ["Te", 0.02, 0.03, 3.0], ["Te", 0.0, 0.04, -3.0], ["Mg", -1.85, 1.76, -1.69], ["Cd", 1.97, -1.68, -1.65], ["Mg", -1.91, -1.68, 1.75], ["Mg", 1.96, 1.7, 1.73], ["Te", -3.28, 0.07, 0.03], ["Te", 3.45, 0.03, 0.05], ["Mg", -1.54, 4.75, 1.58], ["Mg", 1.59, -4.74, 1.58], ["Mg", -1.66, -1.55, -4.75], ["Mg", 1.7, 1.57, -4.75], ["Mg", -1.67, -4.77, -1.61], ["Mg", -1.55, 1.6, 4.82]], "+1": [["Te", -1.55, -1.71, -1.71], ["Te", -1.54, 1.72, 1.72], ["Te", 1.7, -1.66, 1.68], ["Te", 1.7, 1.68, -1.66], ["Cd", -3.17, -0.01, 0.01], ["Mg", 0.07, 0.01, -3.28], ["Mg", 0.07, -3.3, 0.01], ["Mg", 0.08, 0.01, 3.31], ["Mg", 0.09, 3.31, 0.02], ["Cd", 3.38, 0.01, 0.02], ["Te", -4.77, -1.63, 1.65], ["Te", -4.78, 1.63, -1.61], ["Te", -1.52, -4.82, 1.66], ["Te", -1.51, -1.64, 4.83], ["Te", -1.52, 4.85, -1.62], ["Te", -1.52, 1.65, -4.84]], "0": [["Cd", -2.71, -0.01, 0.0], ["Te", -0.85, -1.85, -1.95], ["Te", -0.86, 1.94, 1.85], ["Te", 2.1, -1.57, 1.61], ["Te", 2.05, 1.68, -1.64], ["Mg", 0.57, -3.26, -0.05], ["Mg", 0.54, 0.06, 3.3], ["Mg", 0.55, 0.04, -3.38], ["Mg", 0.53, 3.41, -0.02], ["Cd", 3.77, 0.06, -0.03], ["Te", -4.41, 1.63, -1.65], ["Te", -4.47, -1.58, 1.61], ["Te", -1.1, -4.72, 1.6], ["Te", -1.09, -1.62, 4.78], ["Mg", -2.78, -3.13, 3.16], ["Te", -1.12, 1.68, -4.86]]}}}, "notes": {"on all the methods": ["Charges from +6 to −3 were calculated, in a supercell of 48 atoms whose images lie 11.2 Å apart. There, at one mean-value k-point, away from Γ, VASP relaxed 219 defect structures with PBEsol, and then, with r²SCAN+rVV10, the best at each charge that the defect held. A relaxation stops, often at its first step in the second functional, once it is predicted to gain under 4 meV more in the first or 8 meV in the second (16 after its first step), and that gain is counted. One that runs out of steps may have up to 50 meV left. The size correction (after Kumagai and Oba) uses a static permittivity of 7.9. Of the structures in PBEsol, 120 began from random places, at charges of +3, +2, +1, 0 and −1, and one of these came to no usable end. An earlier best structure at each such charge was also relaxed further in PBEsol, towards a tolerance of 0.2 meV. Where PBEsol left other forms near the best there, the lowest few were relaxed in r²SCAN+rVV10 too. Last, 21 in PBEsol began from the best structure of a nearby charge. That stage, with its finds carried to nearby charges, lowered the first supercell's own state by 0.11 eV at −1. Since the first supercell's size can decide between close structures, four more of them, at charges of +2, +1, 0 and −1, were relaxed in r²SCAN+rVV10 in a larger one too. No clearly lower state came of that.", "The search was cut short on the side of more negative charges, so one that isn't counted may be stable near the conduction band.", "Only its likeliest places and some random ones were calculated, so a lower one may have been missed.", "A guest that takes a host atom's site, and leaves that atom between the others, can count as this defect too, but the search often misses such forms. The values aren't compared with those of the two as separate defects, which may cost less.", "Only the nearest neighbours are listed, so longer bonds may be left out.", "Every value leaves out spin–orbit coupling, which in r²SCAN+rVV10 narrows the host's gap by 0.26 eV (11%).", "The host was relaxed with its symmetry kept. On a coarser k-mesh that both codes took, VASP's gap with the supercell's PAW files differs from our DFT code's in HSE06 by −0.081 eV (−3.0%), and in DD-RSH-CAM by −0.085 eV (−2.5%). The conduction-band bottom is set by our DFT code's gap, so depths below it from VASP's cells would change by as much against VASP's own.", "DD-RSH-CAM's share of exact exchange comes from the electronic permittivity in r²SCAN, and wasn't made self-consistent. Fitted to the screening in the random-phase approximation on r²SCAN's bands, its inverse range is 1.11 Å⁻¹.", "The search can still miss a lower structure. In 91 settled defects of a random sample, twelve further random starting structures at each charge that they held lowered the least energy at some Fermi level by over 0.1 eV in 11, in r²SCAN's first supercell. The median of those falls was 0.4 eV (17% of the gap), and the largest 1.9 eV. Counting unstable charges too, 27 of 424 states fell by over 0.1 eV. This record's search had one more round than was tested there, and how often that still misses a structure wasn't measured.", "At a charge of −1, the search's last stage replaced its earlier state, for a gain of under 0.5 eV. That earlier state could still be the lower in a larger supercell or a hybrid.", "To scale any error here, 0.1 eV is 3.6% of this crystal's gap in HSE06. The tests and other runs of ours that the methods' notes cite mostly used earlier builds of the programs."], "on r²SCAN+rVV10": ["Aligned by the mean electrostatic potential, HSE06's valence-band top lies 0.29 eV below r²SCAN+rVV10's, and its conduction-band bottom 0.06 eV above r²SCAN+rVV10's, whose gap is 2.40 eV with the supercell's settings. Unless it is said below, a deep level stays put while those edges move, so its depth changes by that edge's shift.", "With r²SCAN+rVV10, VASP also relaxed the states that are stable or nearly so in a larger supercell, of 96 atoms whose images lie 15.8 Å apart, and corrected them likewise. That changed their energies by −0.03 eV at +3, −0.01 eV at +2, −0.01 eV at +1, −0.03 eV at 0 and −0.22 eV at −1. The results include those changes, while the structures and the relaxation that follows a capture are the first cell's. Any other charge takes the change of the nearest one that was repeated. Counting from the valence-band top, the first cell alone gave (+3/+2) at 0.47 eV; (+2/+1) at 0.92 eV; (+1/0) at 2.18 eV.", "No negative state was found to be stable in the gap (though the crossing (0/−1) lies only 0.04 eV inside the conduction band).", "At a charge of +3, with three unpaired electrons and 97% of the atoms' spin on one Mo, it has 6 Te at 2.99 to 3.03 Å, 3 Mg at 3.13 to 3.18 Å and 1 Cd at 3.16 Å. At a charge of +2, with four unpaired electrons and 95% of the atoms' spin on one Mo, it has 6 Te at 2.99 to 3.45 Å, 3 Mg at 3.06 to 3.12 Å and 1 Cd at 3.07 Å. At a charge of +1, with five unpaired electrons and 93% of the atoms' spin on one Mo, it has 4 Te at 2.87 to 2.91 Å, 2 Cd at 3.17 to 3.38 Å and 4 Mg at 3.28 to 3.31 Å. At a charge of 0, with four unpaired electrons and 95% of the atoms' spin on one Mo, it has 1 Cd at 2.71 Å and 4 Te at 2.81 to 3.12 Å.", "At a charge of +2 the defect can capture an electron from the conduction-band bottom, which frees 1.83 eV. The atoms then rearrange, by 28.4 amu^½ Å in mass-weighted distance, and give 0.69 eV to phonons, so the emission peaks at 1.13 eV. Of that relaxation, 0.09 eV is the correction for the cell's size, mostly for the ions' polarisation beyond it. The motion and its forces are only those within the cell. An atom moves by 1.5 Å or more, even to the nearest copy of the final structure. Any error in HSE06's gap passes into these energies. So this capture's relaxation probably includes a step from one well to another, which one pair of parabolas doesn't describe, and no phonon energy, Huang–Rhys factor, barrier or width is given. This isn't the light of a transition within Mo's own d or f shells, which wasn't calculated. In our tests of an earlier version of this method in GaN, emission peaks were 0.15 to 0.9 eV too low, or 4 to 26% of its gap.", "Where Mo has a partly filled d or f shell, its levels are less sure, since r²SCAN misplaces such a shell.", "With the Fermi level at the valence-band top, the formation energy is 4.63 eV at a charge of +6, 2.87 eV at +5 and 13.83 eV at −3. By these runs those charges are never stable, and in a larger cell the defect may not keep them.", "The size correction reaches 3.5 eV in the first supercell, so the energy at a charge of +4 and +3 is less sure. HSE06 often makes so wide a gap too narrow, by a few tenths of an eV or, in the widest, by over 2 eV, so levels may lie further from one edge or both than is given, and one just inside the true gap may be missed. The edges' error also passes into the formation energies of charged states, and of those with a shallow or localised carrier.", "The chemical potentials rest on energies at 0 K in r²SCAN+rVV10, by our DFT code, of the elements, the host and any competing phases, each relaxed within its symmetry and searched for lower magnetic states in small cells. Those phases were picked from lists of known and predicted crystals by earlier calculations and learned potentials' estimates, so one may have been missed. Unmeasured cells that seem to be only the host with a little of the guest weren't counted."], "on HSE06": ["Our DFT code then relaxed the perfect cell and 13 of the defect's structures in HSE06, on the same lattice but without dispersion forces. The perfect cell's atoms hardly moved. The valence-band top and the gap of 2.75 eV are HSE06's by our DFT code for the crystal's own cell, whose atoms were relaxed likewise, but on a k-mesh and with its symmetry kept. That hardly changed the gap.", "At each structure's end our DFT code searched for a lower electronic state, with the net spin free. The atoms were held in that search, so it can miss a state that is lower only once they have moved. For the states that count it found none more than 0.03 eV lower.", "With r²SCAN+rVV10, VASP also relaxed the states that are stable or nearly so in a larger supercell, of 96 atoms whose images lie 15.8 Å apart, and corrected them likewise. That changed their energies by −0.03 eV at +3, −0.01 eV at +2, −0.01 eV at +1, −0.03 eV at 0 and −0.22 eV at −1. HSE06 wasn't run in that cell, and its energies at those charges are given the same changes. Any other charge takes the change of the nearest one that was repeated.", "As the Fermi level rises through the gap, the defect's charge goes from +3 to +2, then +1, then 0. (+3/+2) lies 0.35 eV above the valence-band top and 2.40 eV below the conduction-band bottom. (+2/+1) lies 0.89 eV above the valence-band top and 1.87 eV below the conduction-band bottom. (+1/0) lies 2.20 eV above the valence-band top and 0.55 eV below the conduction-band bottom. No negative state was found to be stable in the gap (though −1 misses by under 0.01 eV).", "Counting from the valence-band top, the study from r²SCAN+rVV10's energies, in the same gap, has (+3/+2) at 0.48 eV; (+2/+1) at 0.92 eV; (+1/0) at 2.15 eV.", "At a charge of +3, with three unpaired electrons and 89% of the atoms' spin on one Mo, it has 6 Te at 2.96 to 2.99 Å, 3 Mg at 3.14 to 3.19 Å and 1 Cd at 3.17 Å. At a charge of +2, with four unpaired electrons and 83% of the atoms' spin on one Mo, it has 6 Te at 2.96 to 3.42 Å, 3 Mg at 3.07 to 3.13 Å and 1 Cd at 3.09 Å. At a charge of +1, with five unpaired electrons and 75% of the atoms' spin on one Mo, it has 4 Te at 2.85 to 2.89 Å, 2 Cd at 3.20 to 3.37 Å and 4 Mg at 3.29 to 3.32 Å. At a charge of 0, with four unpaired electrons and 81% of the atoms' spin on one Mo, it has 1 Cd at 2.71 Å and 4 Te at 2.79 to 3.13 Å.", "The defect's own relaxation in HSE06 gained 0.09 eV at +6, 0.07 eV at +5, 0.04 eV at +4, 0.01 eV at +3, 0.01 eV at +2, 0.01 eV at +1, 0.01 eV at 0, 0.08 eV at −1, 0.02 eV at −2 and 0.02 eV at −3.", "At a charge of +2 the defect can capture an electron from the conduction-band bottom, which frees 1.87 eV. The atoms then rearrange, by 28.4 amu^½ Å in mass-weighted distance, and give 0.77 eV to phonons, so the emission peaks at 1.10 eV. Of that relaxation, 0.09 eV is the correction for the cell's size, mostly for the ions' polarisation beyond it. The motion and its forces are only those within the cell. An atom moves by 1.5 Å or more, even to the nearest copy of the final structure. Any error in HSE06's gap passes into these energies. So this capture's relaxation probably includes a step from one well to another, which one pair of parabolas doesn't describe, and no phonon energy, Huang–Rhys factor, barrier or width is given. This isn't the light of a transition within Mo's own d or f shells, which wasn't calculated. This hybrid's light, as it's calculated here, wasn't checked against measurement.", "Where Mo has a partly filled d or f shell, its levels are less sure, since its starting structures and spins come from semilocal functionals, and a hybrid too can misplace such a shell.", "HSE06 often makes so wide a gap too narrow, by a few tenths of an eV or, in the widest, by over 2 eV, so levels may lie further from one edge or both than is given, and one just inside the true gap may be missed."], "on DD-RSH-CAM": ["Our DFT code then relaxed the perfect cell and 13 of the defect's structures in DD-RSH-CAM, on the same lattice but without dispersion forces. The perfect cell's atoms moved by up to 0.01 Å, which gained 0.00 eV, and the defect's structures were given the same moves beforehand. The valence-band top and the gap of 3.36 eV are DD-RSH-CAM's by our DFT code for the crystal's own cell, whose atoms were relaxed likewise, but on a k-mesh and with its symmetry kept. That narrowed the gap by 0.01 eV. DD-RSH-CAM's share of exact exchange falls from 100% at short range to 18% at long range, which is the inverse of the crystal's electronic permittivity, and is half way between at 0.4 Å.", "At each structure's end our DFT code searched for a lower electronic state, with the net spin free. The atoms were held in that search, so it can miss a state that is lower only once they have moved. For the states that count it found none more than 0.03 eV lower.", "With r²SCAN+rVV10, VASP also relaxed the states that are stable or nearly so in a larger supercell, of 96 atoms whose images lie 15.8 Å apart, and corrected them likewise. That changed their energies by −0.03 eV at +3, −0.01 eV at +2, −0.01 eV at +1, −0.03 eV at 0 and −0.22 eV at −1. DD-RSH-CAM wasn't run in that cell, and its energies at those charges are given the same changes. Any other charge takes the change of the nearest one that was repeated.", "As the Fermi level rises through the gap, the defect's charge goes from +3 to +2, then +1, then 0, then −1. (+3/+2) lies 0.48 eV above the valence-band top and 2.88 eV below the conduction-band bottom. (+2/+1) lies 1.15 eV above the valence-band top and 2.21 eV below the conduction-band bottom. (+1/0) lies 2.72 eV above the valence-band top and 0.64 eV below the conduction-band bottom. (0/−1) lies 3.00 eV above the valence-band top and 0.35 eV below the conduction-band bottom.", "Counting from the valence-band top, the study from r²SCAN+rVV10's energies, in HSE06's gap of 2.8 eV, has (+3/+2) at 0.48 eV; (+2/+1) at 0.92 eV; (+1/0) at 2.15 eV. That puts (+3/+2) 2.27 eV, (+2/+1) 1.83 eV and (+1/0) 0.60 eV below HSE06's conduction-band bottom.", "At a charge of +3, with three unpaired electrons and 92% of the atoms' spin on one Mo, it has 6 Te at 2.95 to 2.99 Å, 3 Mg at 3.15 to 3.19 Å and 1 Cd at 3.19 Å. At a charge of +2, with four unpaired electrons and 85% of the atoms' spin on one Mo, it has 6 Te at 2.96 to 3.42 Å, 3 Mg at 3.07 to 3.13 Å and 1 Cd at 3.11 Å. At a charge of +1, with five unpaired electrons and 78% of the atoms' spin on one Mo, it has 4 Te at 2.86 to 2.89 Å, 2 Cd at 3.22 to 3.38 Å and 4 Mg at 3.31 Å. At a charge of 0, with four unpaired electrons and 83% of the atoms' spin on one Mo, it has 1 Cd at 2.73 Å, 4 Te at 2.80 to 3.13 Å and 1 Mg at 3.34 Å. At a charge of −1, with five unpaired electrons and 82% of the atoms' spin on one Mo, it has 3 Te at 2.87 Å and 1 Cd at 2.91 Å, and one Cd atom has moved 2.1 Å away from it.", "The defect's own relaxation in DD-RSH-CAM gained 0.12 eV at +6, 0.06 eV at +5, 0.04 eV at +4, 0.02 eV at +3, 0.01 eV at +2, 0.01 eV at +1, 0.02 eV at 0, 0.14 eV at −1, 0.03 eV at −2 and 0.03 eV at −3.", "At a charge of +2 the defect can capture an electron from the conduction-band bottom, which frees 2.21 eV. The atoms then rearrange, by 28.5 amu^½ Å in mass-weighted distance, and give 0.73 eV to phonons, so the emission peaks at 1.47 eV. Of that relaxation, 0.09 eV is the correction for the cell's size, mostly for the ions' polarisation beyond it. The motion and its forces are only those within the cell. An atom moves by 1.5 Å or more, even to the nearest copy of the final structure. Any error in DD-RSH-CAM's gap passes into these energies. So this capture's relaxation probably includes a step from one well to another, which one pair of parabolas doesn't describe, and no phonon energy, Huang–Rhys factor, barrier or width is given. This isn't the light of a transition within Mo's own d or f shells, which wasn't calculated. This hybrid's light, as it's calculated here, wasn't checked against measurement.", "Where Mo has a partly filled d or f shell, its levels are less sure, since its starting structures and spins come from semilocal functionals, and a hybrid too can misplace such a shell.", "At a charge of −1 it has pushed one Cd so far that it may have taken that atom's site, and left that atom as the interstitial. The two may then cost less apart."]}, "run_times": ["HSE06 single point, with a search for lower states, in our DFT code, 2 runs (48 to 49 atoms): 160 to 822 s each on 8 vCPUs (AMD EPYC, Intel Xeon).", "HSE06 relaxation, with a search for lower states, in our DFT code, 15 runs (48 to 49 atoms): 78 to 2,716 s each on 8 vCPUs (AMD EPYC, Intel Xeon).", "HSE06 band edges of the host in our DFT code (8 atoms): 6 s on 16 vCPUs (AMD EPYC).", "HSE06 relaxation of the host's own cell in our DFT code (8 atoms): 12 s on 8 vCPUs (Intel Xeon).", "HSE06 band edges of the host in our DFT code (8 atoms): 13 s on 8 vCPUs (Intel Xeon).", "DD-RSH-CAM single point, with a search for lower states, in our DFT code, 2 runs (48 to 49 atoms): 216 to 286 s each on 8 vCPUs (AMD EPYC).", "DD-RSH-CAM relaxation, with a search for lower states, in our DFT code, 15 runs (48 to 49 atoms): 153 to 3,324 s each on 8 vCPUs (AMD EPYC, Intel Xeon).", "DD-RSH-CAM band edges of the host in our DFT code (8 atoms): 9 s on 16 vCPUs (AMD EPYC).", "DD-RSH-CAM relaxation of the host's own cell in our DFT code (8 atoms): 51 s on 8 vCPUs (Intel Xeon).", "DD-RSH-CAM band edges of the host in our DFT code (8 atoms): 52 s on 8 vCPUs (Intel Xeon).", "HSE06 single point of a reference in our DFT code (1 atoms): 11 s on 8 vCPUs (AMD EPYC).", "r²SCAN+rVV10 single point, with a search for lower states, in our DFT code, 5 runs (48 to 49 atoms): 107 to 170 s each on 8 vCPUs (Intel Xeon).", "r²SCAN+rVV10 single point of a reference in our DFT code (1 atoms): 4 s on 8 vCPUs (AMD EPYC)."]}